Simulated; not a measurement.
{"formula": "Ti2Ni9Ir", "space_group": "C2/m", "property": "Bader charges", "method": {"name": "r²SCAN, with Bader's analysis of the density", "program": "our DFT code", "known_error": "In our tests on over 100 crystals, our DFT code's and VASP's mean charges of an element differed by 0.01 e in the median, and by about 0.3 e at most, in perchlorates, where our DFT code's match a calculation with all the electrons."}, "notes": ["Sites are numbered by element in the order of the structure's list, and are given only where an element's atoms differ by 0.05 e or more.", "A Bader charge is not an oxidation state: in a salt it's usually smaller, and in an alloy it also counts how the atoms share the space.", "Our own script averages the atoms' charges, and gives any maximum of the density on a bond between two like atoms of a non-metal or metalloid to those atoms.", "Electrons between the atoms, as in an electride, count as an atom's unless the density has a maximum there.", "The values leave out spin–orbit coupling."], "caution": "The crystal's structure or ground state is in some doubt; see the notes after the results.", "structure": {"cell": {"a": 10.721, "b": 3.593, "c": 7.987, "beta": 116.65}, "sites": [["Ti", "4i", 0.4154, 0, 0.7531], ["Ni", "2a", 0, 0, 0], ["Ni", "4i", 0.0863, 0, 0.7567], ["Ni", "4i", 0.1688, 0, 0.504], ["Ni", "4i", 0.2496, 0, 0.2476], ["Ni", "4i", 0.3298, 0, -0.0004], ["Ir", "2d", 0, 0.5, 0.5]], "relaxed_in": "r²SCAN", "starting_structure": "a calculated one from the Alexandria database"}, "values": {"mean_charges_e": {"Ti": 1.48, "Ni": -0.24, "Ir": -0.8}, "charges_of_unlike_sites_e": {"Ni1": -0.47, "Ni2": -0.14, "Ni3": -0.25, "Ni4": -0.2, "Ni5": -0.26}, "mean_basin_volumes_Å3": {"Ti": 8.7, "Ni": 11.5, "Ir": 16.8}}, "ground_state": {"method": "r²SCAN", "program": "our DFT code", "energy_above_hull_meV_per_atom": 54, "magnetic_order": "ferromagnetic", "kind_of_order_is_decided_in_this_method": false}, "notes_on_the_results": {"notes": ["The remaining notes are on the crystal's structure and ground state.", "The magnetic order is undecided, since the lowest states are too close to rank with confidence. DFT often gives a metal weak moments that the real one lacks, so this one's may not be real."]}, "run_times": {"this_property": ["Our DFT code, r²SCAN single point with Bader charges (12 atoms, 735 k-points, spin-polarised): 79 s on 16 vCPUs (AMD EPYC)."]}}